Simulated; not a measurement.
{"formula": "BiVO4", "space_group": "I4_1/a", "property": "point defect", "of": {"defect": "Bi on V's site"}, "method": {"name": "r²SCAN supercell at one k-point, searched from several starting structures in PBEsol, relaxed in VASP, given its energies by single points in our DFT code, corrected for its size, and set against HSE06's band edges", "program": "VASP 6.6.1 for the supercells' structures, with our DFT code for their energies, our DFT code for the band edges and the permittivity, and pydefect 0.10.1 for the correction", "known_error": "This sort of defect wasn't checked systematically, but donors' levels deeper than 0.1 eV were 0.4 eV from measured ones on average, and anion vacancies' 0.6 eV; formation energies were 0.5 eV off for Schottky and Frenkel pairs, nearly all in halides, and a like calculation of neutral oxygen vacancies was 0.8 eV off. All those tests but the oxygen vacancies' had VASP's energies for the supercells, and not our DFT code's. The cells weren't relaxed again in our DFT code, which would usually change the energies only slightly. A capture's relaxation and emission peak are more sensitive to that."}, "notes": ["Charges from +2 to −2 were calculated, in a supercell of 60 atoms whose images lie 10.0 Å apart. There, at one mean-value k-point, away from Γ, VASP relaxed 15 defect structures with PBEsol, and then, with r²SCAN, the best at each charge that the defect held. A relaxation stops, often at its first step in the second functional, once it is predicted to gain under 4 meV more in the first or 8 meV in the second, and that gain is counted. One that runs out of steps may have up to 50 meV left. The size correction (after Kumagai and Oba) uses a static permittivity of 67 to 90 by axis.", "An electron that might trap itself beside it wasn't sought. Only the nearest neighbours are listed, so longer bonds may be left out. In such a compound of Bi and V, HSE06's gap may be too wide as well as too narrow, and the levels' depths err with it. The edges' error also passes into the formation energies of charged states, and of those with a shallow or localised carrier.", "The remaining notes are on the crystal's structure and ground state.", "With spin–orbit coupling a gap in r²SCAN is usually too narrow, so it needn't be nearer the real one than the gap without."], "caution": "Some of these results are doubtful; see the notes after them.", "structure": {"origin_choice": 2, "cell": {"a": 5.121, "c": 11.621}, "sites": [["Bi", "4a", 0, 0.25, 0.125], ["V", "4b", 0, 0.25, 0.625], ["O", "16f", 0.1391, 0.0011, 0.7037]], "relaxed_in": "r²SCAN", "starting_structure": "a calculated one from the Materials Project"}, "values": {"host_band_gap_eV": 3.29, "stable_charges": [0, -2], "further_charges_may_be_stable": true, "transition_levels": [{"charges": "0/-2", "above_valence_band_eV": 1.64, "below_conduction_band_eV": 1.65}], "formation_energy_with_fermi_level_at_valence_band_top_eV": {"+2": null, "0": 1.96, "-1": 3.69, "-2": 5.24}, "formation_energy_with_fermi_level_in_mid_gap_eV": 1.95, "growth_for_these_energies": {"favours_the_defect": "most", "chemical_potentials_from_elements_at_0_K_eV": {"Bi": -1.64, "V": -6.66}, "in_equilibrium_with": ["O₂ gas at 1000 K and 1 bar", "solid Bi₄V₂O₁₁ from the Materials Project"]}, "opposite_growth": {"chemical_potentials_from_elements_at_0_K_eV": {"Bi": -0.92, "V": -3.98}, "in_equilibrium_with": ["solid V₉O₁₇", "solid V₆O₁₃ from the Materials Project"], "adds_to_formation_energy_eV": 1.96}, "capture_of_a_carrier": {"charge_before": -1, "captures": "hole", "zero_phonon_line_eV": 1.73, "relaxation_energy_eV": 0.73, "mean_phonon_energy_meV": 67, "huang_rhys_factor": 11.0, "classical_barrier_to_nonradiative_capture_eV": 0.34, "emission_peak_if_radiative_eV": 1.0, "emission_width_at_300_K_eV": 0.56}}, "ground_state": {"method": "r²SCAN", "program": "our DFT code", "energy_above_hull_meV_per_atom": 0, "magnetic_order": "none"}, "notes_on_the_results": {"notes": ["Aligned by the mean electrostatic potential, HSE06's valence-band top lies 0.46 eV below r²SCAN's, and its conduction-band bottom 0.42 eV above r²SCAN's, whose gap is 2.41 eV with the supercell's settings. These values leave out spin–orbit coupling, which narrows the ground state's gap by 0.14 eV. Unless it is said below, a deep level stays put while those edges move, so its depth changes by that edge's shift.", "The formation energies and levels are from single points in our DFT code with r²SCAN, at the same k-point, on the structures that VASP relaxed: the perfect cell's and the defect's at charges of +2, +1, 0, −1 and −2. The elements' energies are our DFT code's too, as the chemical potentials are. The structures, the spins, the orbitals that decide which states count and the relaxation that follows a capture are VASP's. So are r²SCAN's own gap and band edges above.", "The level (0/−2) takes more than one electron at once, but there the charge −1 lies 0.09 eV higher, so near that a negative U isn't shown. It isn't known whether the defect can turn positive.", "At a charge of 0, it has 4 O at 2.02 Å, where V had 4 O at 1.72 Å. At a charge of −2, it has 4 O at 2.16 to 2.24 Å, where V had 4 O at 1.72 Å.", "At a charge of +2 it or the atoms near it can rearrange, but the best such structure that was found didn't come out stable: it has 6 O at 1.97 to 2.26 Å, where V had 4 O at 1.72 Å, and lies 0.6 Å off the site, and one O atom has moved 1.1 Å off its site.", "At a charge of −1 the defect can capture a hole from the valence-band top, which frees 1.73 eV. The atoms then move, by 1.5 amu^½ Å in mass-weighted distance, and give 0.73 eV to phonons, so the emission peaks at 1.00 eV. Of that relaxation, 0.26 eV is the correction for the cell's size, mostly for the ions' polarisation beyond it. The motion and its forces are only those within the cell. By the forces that set off that motion, the phonons' mean energy is 67 meV, and so the Huang–Rhys factor is 11. That makes the band 0.52 eV wide at half its height in the cold, and 0.56 eV at 300 K. The two states' parabolas cross 0.34 eV up, which is the classical barrier to capture without light. Any error in HSE06's gap passes into these energies. This capture is at the level (0/−1), 1.73 eV above the valence-band top and 1.56 eV below the conduction-band bottom. That isn't among the levels above, since the state at a charge of −1 misses being stable by 0.09 eV where it comes nearest. In that state, with one unpaired electron and 83% of the atoms' spin on four O and one Bi, it has 4 O at 2.11 Å, where V had 4 O at 1.72 Å. Stiff modes rule the phonons' mean energy, so the Huang–Rhys factor is a lower bound. In our tests in GaN, this method's emission peaks were 0.15 to 0.9 eV too low.", "With the Fermi level at the valence-band top, the formation energy is 3.33 eV at a charge of +1. By these runs that charge is never stable, and in a larger cell the defect may not keep it.", "O₂ is taken as no richer than at 1000 K and 1 bar, and all else is at 0 K. With the Fermi level less than 0.67 eV below the conduction-band bottom its energy is below zero, so it would form until it had pushed the Fermi level back.", "With two or more holes, this defect may have a lower structure than the search found, since the atoms around it can then bond or move in more ways than were tried. So the values that this is likeliest to change aren't given, and the others are for the structures that were found.", "The remaining notes are on the crystal's structure and ground state.", "The crystal's relaxation began in space group C2/c with 12 atoms in the primitive cell, and ended within 0.03 Å of the higher symmetry of space group I4_1/a.", "Without spin–orbit coupling, a wide gap in r²SCAN of an oxide of Bi is typically within about 10% of the measured edge of absorption."]}, "run_times": {"this_property": ["Our DFT code, r²SCAN single point, 8 runs: from 6 s (12 atoms, 75 k-points) to 51 s (60 atoms, 1 k-point, spin-polarised, charged cell) on 4 vCPUs, summing to 3.7 min.", "Our DFT code, r²SCAN single point with band energies (12 atoms, 75 k-points, bands at 125 k-points): 9 s on 16 vCPUs (AMD EPYC).", "Our DFT code, r²SCAN single point with band energies (12 atoms, 128 k-points, bands at 4 k-points): 12 s on 4 vCPUs (AMD EPYC).", "Our DFT code, HSE06 single point with band energies (12 atoms, 75 k-points, bands at 7 k-points): 92 s on 16 vCPUs (AMD EPYC).", "Our DFT code, r²SCAN DFPT Γ-point phonons, permittivity and Born charges with their ground state (12 atoms, 96 k-points, further k-points of its own for the field's response): 28 s on 16 vCPUs (AMD EPYC).", "Our DFT code, r²SCAN DFPT Γ-point phonons with their ground state (12 atoms, 384 k-points): 54 s on 16 vCPUs (AMD EPYC).", "pydefect, finite-size charge corrections, 20 runs: 2 to 3 s each on 4 vCPUs (AMD EPYC), summing to 49 s.", "Its runs, timed or not, include those on the perfect crystal, and any on an element, but not those behind its hull of competing phases."]}}